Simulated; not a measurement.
{"formula": "Ag3CuS2", "space_group": "P1", "property": "spin–orbit splittings at the band edges", "method": {"name": "r²SCAN with spin–orbit coupling", "program": "dft", "known_error": "In our tests on 11 semiconductors with no atom heavier than tellurium, r²SCAN's split-off energies were typically 5% under the measured ones (in Carrier and Wei, arXiv:cond-mat/0403409), while its gaps are usually too narrow, and its spin splittings have had only one test against measurement (Sakano et al., arXiv:1205.3005)."}, "notes": ["The bands, and so the gap, were made self-consistent with spin–orbit coupling, with no atom moved.", "Coordinates of k are in the reciprocal axes of the conventional cell.", "The remaining notes are on the crystal's structure and ground state.", "r²SCAN puts Cu's and Ag's filled d levels too high, so such a compound's gap is typically 0.6 to 1.1 eV too narrow, and can close."], "caution": "Some of these results are doubtful; see the notes after them.", "structure": {"cell": {"a": 4.632, "b": 4.534, "c": 6.257, "alpha": 82.75, "beta": 88.94, "gamma": 74.17}, "sites": [["Ag", "1a", 0, 0, 0], ["Ag", "1a", 0.2125, 0.4953, 0.3702], ["Ag", "1a", 0.6902, 0.9573, 0.601], ["Cu", "1a", 0.5196, 0.5183, 0.9862], ["S", "1a", 0.2636, 0.753, 0.7049], ["S", "1a", 0.7805, 0.3172, 0.2732]], "relaxed_in": "r²SCAN", "starting_structure": "a calculated one from the Alexandria database"}, "values": {"r²SCAN_gap_without_the_coupling_eV": 0.82, "r²SCAN_gap_with_the_coupling_eV": 0.82, "valence_top_at": "near k = (0, 0, 0.48)", "conduction_bottom_at": "Γ", "valence_spin_splitting_meV": 4, "valence_spin_splitting_coefficient_α_eV_Å": 0.11, "conduction_spin_splitting_meV": 0, "conduction_spin_splitting_coefficient_α_eV_Å": 0.11}, "measured": ["Measured on Ag3CuS2 (jalpaite, I41/amd): band gap 1.05 eV (298 K, direct).", "Measured on Ag3CuS2 (room-temperature tetragonal, I41/amd): band gap 1.05 eV (powder, 300 K, diffuse reflectance).", "Measured on Ag3CuS2 (I41/amd): optical gap 1.05 eV (at room temperature, by diffuse reflectance, on a powder)."], "ground_state": {"method": "r²SCAN", "program": "dft", "energy_above_hull_meV_per_atom": 32, "magnetic_order": "none"}, "notes_on_the_results": {"notes": ["r²SCAN's gap with the coupling, 0.82 eV, is well under HSE06's with spin–orbit coupling, 1.47, which can make the spin splittings many times too large.", "Without the coupling, neither edge is a threefold level that lies clear of the other bands, so no split-off energy is given.", "Spins at the valence edge: the band's two branches lie 4.5 meV apart. The edge lies 0.021 Å⁻¹ from the zone-boundary point k = (0, 0, 0.5), where time reversal makes them meet, and under 1 meV higher than the band there. Near that point they part by 2αk, with a linear coefficient α of 0.11 eV Å roughly along [1 −1 3] and next to nothing across it. The spins keep mostly to one axis, roughly along [0 1 0]. Their component along it makes up 91% of their squared length, with each direction of k weighted by its splitting squared. Rashba's pattern makes up 59% of the spins' squared length, with the same weights.", "Spins at the conduction edge: the band's two branches lie within 1 meV of each other. Near Γ they part by 2αk, with a linear coefficient α of 0.11 eV Å roughly along [2 1 −3], 0.07 roughly along [2 −3 1], and next to nothing at right angles to both. The spins mix Rashba's pattern with Dresselhaus's. Their component along any one axis makes up at most 69% of their squared length, with each direction of k weighted by its splitting squared. Rashba's pattern makes up 22% of the spins' squared length, with the same weights.", "The remaining notes are on the crystal's structure and ground state.", "Another structure of this formula, one from the Materials Project in space group I4_1/a, lies 20 meV per atom below the crystal."]}, "run_times": {"this_property": ["r²SCAN+SOC single point with band energies (6 atoms, 120 k-points, with a search for the band edges over many further k-points): 19 s on 16 vCPUs (AMD EPYC)."]}}